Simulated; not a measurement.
{"formula": "ScTa2Ru3", "space_group": "P4/mmm", "property": "electric field gradients and quadrupole couplings", "method": {"name": "r²SCAN", "program": "dft", "known_error": "In our tests on 74 crystals, none a known magnet or with a U, 83 quadrupole couplings lay typically 10% from the measured ones, but small ones can be far off, and in four salts with nearly degenerate d orbitals Fe's Mössbauer splittings were mostly 1.6 to 3 times too large."}, "notes": ["The gradients are for atoms at rest. Vzz is the tensor's principal value of largest size. A coupling is the size of eQVzz/h, for the isotope's tabulated quadrupole moment Q (Stone, IAEA, INDC(NDS)-0833, 2021). A site's number counts its element's sites in the structure's order.", "Spin–orbit coupling is left out, which can move the gradients at and beside Ta. In our tests it moved some heavy elements' by next to nothing, and Bi's in Bi₂Se₃ by over half.", "The gradients are those of the magnetic state, whose order, uneven filling of the orbitals or slight distortion can give a site a gradient or an asymmetry that the structure's symmetry forbids. Where it makes a site's atoms differ, the largest is given. An NQR line leaves out the hyperfine field of that order, which would split it.", "The remaining notes are on the crystal's structure and ground state.", "The magnetic orders were compared without spin–orbit coupling, which is strong on Ru, and can change which is lowest."], "caution": "Some of these results are doubtful; see the notes after them.", "values": {"sites": {"Sc": {"Vzz_1e21_V_per_m2": -0.2, "asymmetry": 0.0, "Vzz_axis": "along c", "isotope": "45Sc", "quadrupole_coupling_size_MHz": 1.08, "highest_NQR_line_MHz": 0.231}, "Ta": {"Vzz_1e21_V_per_m2": 2.05, "asymmetry": 0.0, "isotope": "181Ta", "quadrupole_coupling_size_MHz": 157, "highest_NQR_line_MHz": 33.7}, "Ru1": {"Vzz_1e21_V_per_m2": -3.77, "asymmetry": 0.0, "isotope": "101Ru", "quadrupole_coupling_size_MHz": 42.0, "highest_NQR_line_MHz": 12.6}, "Ru2": {"Vzz_1e21_V_per_m2": 1.83, "asymmetry": 0.0, "isotope": "101Ru", "quadrupole_coupling_size_MHz": 20.3, "highest_NQR_line_MHz": 6.1}}}, "structure": {"cell": {"a": 3.165, "c": 9.531}, "sites": [["Sc", "1a", 0, 0, 0], ["Ta", "2g", 0, 0, 0.3335], ["Ru", "1d", 0.5, 0.5, 0.5], ["Ru", "2h", 0.5, 0.5, 0.1762]], "relaxed_in": "r²SCAN", "starting_structure": "a calculated one from the Alexandria database"}, "ground_state": {"method": "r²SCAN", "program": "dft", "energy_above_hull_meV_per_atom": 26, "magnetic_order": "ferromagnetic", "kind_of_order_is_decided_in_this_method": false}, "notes_on_the_results": {"notes": ["At Sc, a coarser mesh of k-points changes the gradient by 10%.", "At Ta, Ru1 and Ru2, a coarser mesh of k-points may change the gradient by up to a quarter, or by 0.04 × 10²¹ V/m² where it is small.", "The remaining notes are on the crystal's structure and ground state.", "The magnetic order is undecided, since the lowest states are too close to rank with confidence. DFT often gives a metal weak moments that the real one lacks, so this one's may not be real."]}, "run_times": {"this_property": ["r²SCAN single point with electric field gradients, 2 runs (6 atoms, spin-polarised): 25 s (1,960 k-points) and 55 s (3,888 k-points) on 16 vCPUs (AMD EPYC)."]}}